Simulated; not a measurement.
{"formula": "InCrSn2Cl8", "space_group": "P-1", "property": "Mössbauer parameters", "of": {"nucleus": "119Sn"}, "method": {"name": "r²SCAN+rVV10", "program": "dft", "known_error": "In our tests its isomer shifts missed 27 measured ones by 0.12 mm/s on average, and its splittings were typically a quarter off, and too large for tin(II)."}, "notes": ["The parameters are for atoms at rest. Velocities are for the γ ray of 23.87 keV. They are calculated without the U, on the structure and in the magnetic order that r²SCAN+U+rVV10 gave. The splitting has the sign of eQVzz, for the excited level's tabulated quadrupole moment Q of −132 mb (Stone, IAEA, INDC(NDS)-0833, 2021).", "The hyperfine field rests on the calculated magnetic order, leaves out its orbital and dipolar parts, and isn't given as a value. At Sb in Pd₂MnSb it was 15% too large (Phys. Rev. C 13, OSTI 7362589).", "The isomer shift is against CaSnO₃ or SnO₂, from the density at the nucleus by a straight line that is fitted to the measured shifts of 27 sites. How well it ranks similar crystals hasn't been tested.", "Spin–orbit coupling is left out, which can move the gradients at and beside In and Sn. In our tests it moved some heavy elements' by next to nothing, and Bi's in Bi₂Se₃ by over half.", "The gradients are those of the magnetic state, whose order, uneven filling of the orbitals or slight distortion can give a site a gradient or an asymmetry that the structure's symmetry forbids.", "The remaining notes are on the crystal's structure and ground state.", "In our tests on five chlorides and bromides, the gap in r²SCAN with a U was up to 1.5 eV too narrow.", "r²SCAN+U+rVV10 can choose the wrong magnetic order, or give one to a crystal that really has none."], "caution": "The crystal's structure or ground state is in some doubt; see the notes after the results.", "structure": {"cell": {"a": 6.346, "b": 6.501, "c": 8.179, "alpha": 89.26, "beta": 70.99, "gamma": 97.8}, "sites": [["In", "1a", 0, 0, 0], ["Cr", "1b", 0, 0, 0.5], ["Sn", "2i", 0.3593, 0.4599, 0.2733], ["Cl", "2i", 0.1013, 0.7115, 0.6142], ["Cl", "2i", 0.21, 0.2179, 0.6351], ["Cl", "2i", 0.2526, 0.5634, 0.0046], ["Cl", "2i", 0.3261, 0.0401, 0.245]], "relaxed_in": "r²SCAN+U+rVV10 (U = 1 eV on Cr)", "starting_structure": "a calculated one from the Alexandria database"}, "values": {"sites": {"Sn": {"isomer_shift_mm_per_s": 4.0, "quadrupole_splitting_mm_per_s": 0.73, "Vzz_1e21_V_per_m2": -8.68, "asymmetry": 0.22, "Vzz_axis": "at 24° to its shortest bond (to Cl)", "contact_hyperfine_field_T": null}}}, "ground_state": {"method": "r²SCAN+U+rVV10", "program": "dft", "energy_above_hull_meV_per_atom": 49, "magnetic_order": "ferromagnetic", "kind_of_order_is_decided_in_this_method": false}, "notes_on_the_results": {"notes": ["At Sn the calculation gives a contact hyperfine field of −2.0 T, counted as positive along the crystal's net spin moment.", "By Löwdin's projections, Sn's valence shell holds 1.92 s and 1.34 p electrons, of which the p orbital along the axis of Vzz holds 0.51 electrons, and the two across it 0.42 each on average. These counts move charge from anions to cations, so they compare only between sites with like neighbours, and to about 0.03 electron. In our tests an imbalance of under 0.2 electron followed the gradient poorly. In a few test crystals an s electron was worth about +3.6 mm/s of shift, and a p electron −0.4.", "The remaining notes are on the crystal's structure and ground state.", "The crystal's relaxation moved far from the starting structure.", "The magnetic order is undecided, since the lowest states are too close to rank with confidence.", "The gap depends on the order: in r²SCAN+U+rVV10 and on the same k-points, another state, with opposed spins and no net moment, has a gap that is 0.08 eV wider."]}, "run_times": {"this_property": ["r²SCAN+rVV10 single point, 2 runs (12 atoms, spin-polarised): 14 s (36 k-points) and 24 s (144 k-points) on 16 vCPUs (Intel Xeon).", "r²SCAN+rVV10 single point with electric field gradients (12 atoms, 144 k-points, spin-polarised): 41 s on 16 vCPUs (Intel Xeon).", "r²SCAN+rVV10 single point (12 atoms, 144 k-points, spin-polarised): 82 s on 16 vCPUs (Intel Xeon).", "Together these used 43 vCPU-minutes."]}}